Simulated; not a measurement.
{"formula": "LuTiO3Br", "space_group": "C2/m", "property": "spin–orbit splittings at the band edges", "method": {"name": "r²SCAN with spin–orbit coupling", "program": "dft", "known_error": "In our tests on 11 semiconductors with no atom heavier than tellurium, r²SCAN's split-off energies were typically 5% under the measured ones (in Carrier and Wei, arXiv:cond-mat/0403409), while its gaps are usually too narrow, and its spin splittings have had only one test against measurement (Sakano et al., arXiv:1205.3005)."}, "notes": ["The bands, and so the gap, were made self-consistent with spin–orbit coupling, with no atom moved.", "The crystal has an inversion, which with time reversal keeps every level twofold, so no band's spins are split.", "r²SCAN puts lutetium's filled 4f level too high, so it may form the valence top here or mix into it, where a real crystal's doesn't.", "Coordinates of k are in the reciprocal axes of the conventional cell.", "The remaining notes are on the crystal's structure and ground state.", "In a wide-gap oxide of Ti, V, Nb, Ta, Mo or W, the gap in r²SCAN is typically 0 to 15% below the measured edge of absorption, by our tests."], "structure": {"cell": {"a": 9.829, "b": 3.868, "c": 10.005, "beta": 106.6}, "sites": [["Lu", "4i", 0.225, 0, 0.2159], ["Ti", "4i", 0.3817, 0, 0.5692], ["O", "4i", 0.1691, 0, 0.4361], ["O", "4i", 0.3441, 0, 0.7412], ["O", "4i", 0.4225, 0, 0.3779], ["Br", "4i", 0.1093, 0, 0.901]], "relaxed_in": "r²SCAN", "starting_structure": "a calculated one, made by putting other elements into a structure from the Materials Project or the Crystallography Open Database and relaxing it with the learned potential PET-OMat"}, "values": {"r²SCAN_gap_without_the_coupling_eV": 3.1, "r²SCAN_gap_with_the_coupling_eV": 3.01, "valence_top_at": "near k = (0.5, 0, −0.58)", "conduction_bottom_at": "zone-boundary point k = (1, 0, 0)", "valence_spin_splitting_meV": 0, "valence_spin_splitting_coefficient_α_eV_Å": 0, "conduction_spin_splitting_meV": 0, "conduction_spin_splitting_coefficient_α_eV_Å": 0}, "ground_state": {"method": "r²SCAN", "program": "dft", "energy_above_hull_meV_per_atom": 0, "magnetic_order": "none"}, "notes_on_the_results": {"notes": ["Without the coupling, neither edge is a threefold level that lies clear of the other bands, so no split-off energy is given."]}, "run_times": {"this_property": ["r²SCAN+SOC single point with band energies (12 atoms, 48 k-points, with a search for the band edges over many further k-points): 17 s on 16 vCPUs (AMD EPYC)."]}}